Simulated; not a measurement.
{"formula": "Na4OBr2", "space_group": "I4/mmm", "property": "refractive index and optical absorption", "method": {"name": "r²SCAN by independent particles, moved to HSE06's gap, without excitons, local fields, phonons or spin–orbit coupling", "program": "dft", "known_error": "In our tests on 54 crystals with direct gaps over 1.2 eV, it missed the refractive index measured below the gap by 3% on average, while Abbe numbers were about a quarter too high, and absorption near the edge was often only half the measured."}, "notes": ["The onsets share the error of HSE06's gap. In our tests on 150 semiconductors to which it gave 1 to 4 eV, HSE06 missed the measured gap by 0.3 eV on average, and was up to about 1 eV too narrow in ionic ones.", "The remaining notes are on the crystal's structure and ground state.", "The gap in r²SCAN is typically 20 to 30% too narrow, by our tests."], "structure": {"cell": {"a": 4.484, "c": 14.853}, "sites": [["Na", "4c", 0, 0.5, 0], ["Na", "4e", 0, 0, 0.1521], ["O", "2a", 0, 0, 0], ["Br", "4e", 0, 0, 0.3495]], "relaxed_in": "r²SCAN", "starting_structure": "a measured one from the Crystallography Open Database"}, "values": {"refractive_index_at_long_wavelengths": 1.66, "electronic_permittivity": 2.76, "refractive_index_at_589_nm": 1.7, "birefringence_at_long_wavelengths": 0.001, "birefringence_at_589_nm": 0.0, "abbe_number": 25, "onset_of_direct_absorption_at_1_per_μm_eV": 3.51, "onset_above_band_gap_eV": 0.05, "onset_of_direct_absorption_at_10_per_μm_eV": 5.67, "direct_absorption_at_589_nm_per_μm": 0, "efficiency_of_an_ideal_solar_cell_0.5_μm_thick_by_direct_absorption_percent": 1.2}, "ground_state": {"method": "r²SCAN", "program": "dft", "energy_above_hull_meV_per_atom": 1, "magnetic_order": "none"}, "notes_on_the_results": {"notes": ["Every transition is moved up by 0.78 eV, which makes the least direct gap 3.46 eV, as in HSE06. That is also its band gap.", "The transition across r²SCAN's least direct gap, at Γ, is allowed: its Kane energy 2|p|²/m is 1.47 eV, as a mean over polarisations (2.2 across c and 0.00 along c). That is summed over the 2 transitions within about 0.03 eV of the lowest.", "Some polarisation reaches 1 per μm at 3.48 eV, and at 3.76 eV all of them do, a spread of 0.28 eV. By axis, it is first reached at 3.48 eV across c and 3.76 eV along c.", "Up to 10 eV, the mean ε₂, smoothed, has peaks of 1.6 at 6.3 eV, 2.2 at 7.1 eV and 3.9 at 8.9 eV."]}, "run_times": {"this_property": ["HSE06 single point with band energies (7 atoms, 75 k-points, bands at 4 k-points): 16 s on 16 vCPUs (AMD EPYC).", "r²SCAN single point with independent-particle optics, 2 runs (7 atoms, 147 k-points): 6 s (1 k-point for the optics, 14 empty bands) and 41 s (29 empty bands) on 4 vCPUs (AMD EPYC).", "Together these used 7.4 vCPU-minutes."]}}